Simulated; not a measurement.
{"formula": "Y4RhSe3", "space_group": "Cmmm", "property": "Bader charges", "method": {"name": "r²SCAN, with Bader's analysis of the density", "program": "our DFT code", "known_error": "In our tests on over 100 crystals, our DFT code's and VASP's mean charges of an element differed by 0.01 e in the median, and by about 0.3 e at most, in perchlorates, where our DFT code's match a calculation with all the electrons."}, "notes": ["Sites are numbered by element in the order of the structure's list, and are given only where an element's atoms differ by 0.05 e or more.", "A Bader charge is not an oxidation state: in a salt it's usually smaller, and in an alloy it also counts how the atoms share the space.", "Our own script averages the atoms' charges, and gives any maximum of the density on a bond between two like atoms of a non-metal or metalloid to those atoms.", "Electrons between the atoms, as in an electride, count as an atom's unless the density has a maximum there."], "values": {"mean_charges_e": {"Y": 1.73, "Rh": -2.34, "Se": -1.53}, "charges_of_unlike_sites_e": {"Y1": 1.71, "Y2": 1.76, "Se1": -1.48, "Se2": -1.56}, "mean_basin_volumes_Å3": {"Y": 16.0, "Rh": 33.3, "Se": 32.4}}, "structure": {"cell": {"a": 8.3, "b": 11.657, "c": 4.018}, "sites": [["Y", "4g", 0.2738, 0, 0], ["Y", "4j", 0, 0.2598, 0.5], ["Rh", "2c", 0.5, 0, 0.5], ["Se", "2d", 0, 0, 0.5], ["Se", "4e", 0.25, 0.25, 0]], "relaxed_in": "r²SCAN", "starting_structure": "a calculated one from the Alexandria database"}, "ground_state": {"method": "r²SCAN", "program": "our DFT code", "energy_above_hull_meV_per_atom": 33, "magnetic_order": "none"}, "run_times": {"this_property": ["Our DFT code, r²SCAN single point with Bader charges (8 atoms, 432 k-points): 26 s on 4 vCPUs (AMD EPYC)."]}}